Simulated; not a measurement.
{"series": "Capture at the levels of Al_Ga–F_i in wurtzite GaN", "what_changes": "the charge", "about": "These values are gathered from the members' own records, and the series may have further members that aren't given here. A pair of members is compared in the methods that have both. The methods disagree on it if two put it in opposite orders, each by more than any stated margin, and it's otherwise too close to tell if one is within that margin. Signs are counted likewise. A percentage is null where the mean size is within the margin. Agreement between methods doesn't show that they're right.", "quantities": [{"quantity": "the level above the valence band, in eV", "methods_and_checks": ["DFT, in supercells of 120 to 224 sites, with the screened hybrid HSE06, r²SCAN with 1/ε∞ of exact exchange (DD-r²SCAN), the middle-range hybrid HISS and plain r²SCAN. Each has its own band edges and its own curves, along the line between the two charges' minima. A small v is a vacancy. HSE06's levels passed their lab check, missing 55 measured ones, mostly in Si, Ge and GaN, by 0.13 eV on average (10% of the gap), while HISS's and r²SCAN's failed it. HSE06's differences within a host missed by 0.14 eV, nearly their own mean size, its only three in oxides were about 0.4 eV too shallow, and no gate oxide or silicon nitride was checked."], "members": [{"member": "(+1/0)", "note": "0 is never the stable charge. Its own record has further notes.", "HSE06": 0.75, "DD-r²SCAN": 0.73, "HISS": 1.03, "r²SCAN": 0.02}, {"member": "(0/-1)", "note": "0 is never the stable charge. Its own record has further notes.", "HSE06": 0.69, "DD-r²SCAN": 0.97, "HISS": 1.17, "r²SCAN": 0.15}], "agreement": {"margin": 0.03, "all methods": {"on_each_member's_sign": {"disagree": 0}, "on_each_pair's_order": {"agree": 0}}, "DD-r²SCAN against HSE06": {"on_each_member's_sign": {"agree": 2, "disagree": 0}, "on_each_pair's_order": {"agree": 0}, "mean_difference": 0.13, "mean_absolute_difference_as_percent_of_the_mean_size": 20.8, "mean_absolute_difference_in_changes_between_members_as_percent_of_their_mean_size": 500.0}, "HISS against HSE06": {"on_each_member's_sign": {"agree": 2, "disagree": 0}, "on_each_pair's_order": {"agree": 0}, "mean_difference": 0.38, "mean_absolute_difference_as_percent_of_the_mean_size": 52.8, "mean_absolute_difference_in_changes_between_members_as_percent_of_their_mean_size": 333.3}, "r²SCAN against HSE06": {"on_each_member's_sign": {"disagree": 0}, "on_each_pair's_order": {"agree": 0}, "mean_difference": -0.635, "mean_absolute_difference_as_percent_of_the_mean_size": 88.2, "mean_absolute_difference_in_changes_between_members_as_percent_of_their_mean_size": 316.7}}}, {"quantity": "the mean of the two charges' relaxation energies, in eV", "methods_and_checks": ["DFT, in supercells of 120 to 224 sites, with the screened hybrid HSE06, r²SCAN with 1/ε∞ of exact exchange (DD-r²SCAN), the middle-range hybrid HISS and plain r²SCAN. Each has its own band edges and its own curves, along the line between the two charges' minima. A small v is a vacancy. These missed their lab check: 20 in HSE06, mostly in GaN, were too large by 0.17 eV on average (53% of their mean), as an offset and not a factor, though changes within a host were good to 28%."], "members": [{"member": "(+1/0)", "note": "0 is never the stable charge. Its own record has further notes. HSE06's, DD-r²SCAN's, HISS's and r²SCAN's rest on an extended curve. In r²SCAN the relaxation energy of Al_Ga–F_i(+1) is from a calculated point that the curves leave out, where the carrier has partly spread.", "HSE06": 2.51, "DD-r²SCAN": 2.53, "HISS": 2.95}, {"member": "(0/-1)", "note": "0 is never the stable charge. Its own record has further notes. HSE06's, DD-r²SCAN's, HISS's and r²SCAN's rest on an extended curve.", "HSE06": 1.8, "DD-r²SCAN": 1.88, "HISS": 1.95}]}, {"quantity": "the classical barrier to capturing an electron, in eV, where the level is in the gap and the curves give one under 2.5", "methods_and_checks": ["DFT, in supercells of 120 to 224 sites, with the screened hybrid HSE06, r²SCAN with 1/ε∞ of exact exchange (DD-r²SCAN), the middle-range hybrid HISS and plain r²SCAN. Each has its own band edges and its own curves, along the line between the two charges' minima. A small v is a vacancy. These missed their lab check: half of 16 in HSE06 were 0.12 to 2.3 eV where the measured activation energy is under 0.09, so a high one doesn't show that the real capture is slow."], "members": [{"member": "(+1/0)", "note": "0 is never the stable charge. Its own record has further notes.", "HSE06": 0.08, "DD-r²SCAN": 0.03, "HISS": 0.06, "r²SCAN": 0.04}, {"member": "(0/-1)", "note": "0 is never the stable charge. Its own record has further notes.", "r²SCAN": 0.01}]}, {"quantity": "the classical barrier to capturing a hole, in eV, where the level is in the gap and the curves give one under 2.5", "methods_and_checks": ["DFT, in supercells of 120 to 224 sites, with the screened hybrid HSE06, r²SCAN with 1/ε∞ of exact exchange (DD-r²SCAN), the middle-range hybrid HISS and plain r²SCAN. Each has its own band edges and its own curves, along the line between the two charges' minima. A small v is a vacancy. These missed their lab check: half of 16 in HSE06 were 0.12 to 2.3 eV where the measured activation energy is under 0.09, so a high one doesn't show that the real capture is slow."], "members": [{"member": "(+1/0)", "note": "0 is never the stable charge. Its own record has further notes."}, {"member": "(0/-1)", "note": "0 is never the stable charge. Its own record has further notes. HSE06's, DD-r²SCAN's, HISS's and r²SCAN's rest on an extended curve."}]}]}